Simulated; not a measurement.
{"formula": "Cs2PbHg2Te4", "space_group": "C2/m", "property": "effective masses", "method": {"name": "r²SCAN+rVV10 without spin–orbit coupling or phonons, as the bare bands' conductivity masses, averaged over each edge's carriers at 300 K", "program": "The DFT code and BoltzTraP2 26.3.1", "known_error": "In our tests against HSE06 with spin–orbit coupling, r²SCAN's mean masses were 8% off for the electrons of 12 semiconductors and 13% off for the holes of nine, which were mostly too light."}, "notes": ["A carrier's mass is the harmonic mean over directions.", "The distance to the next band is the least at one k-point, among the states within 0.1 eV of the edge.", "Spin–orbit coupling on its heavy atoms can change the masses markedly.", "Coordinates of k are in the reciprocal axes of the conventional cell.", "The remaining notes are on the crystal's structure and ground state.", "Without spin–orbit coupling, a narrow gap in r²SCAN+rVV10 of a compound of Sb, Te, Hg or Tl can be too wide as well as too narrow."], "values": {"electron_mass_mₑ": 0.38, "electron_masses_by_direction_mₑ": {"along b": 0.21, "at 2° from a": 0.34, "at 2° from the normal to the ab plane": 5.9}, "electron_density_of_states_mass_mₑ": 0.81, "effective_density_of_conduction_states_at_300_K_per_cm3": 1.8e+19, "conduction_bottom_at": "Γ", "distance_to_the_next_conduction_band_eV": 0.64, "hole_mass_mₑ": 0.97, "hole_masses_by_direction_mₑ": {"along b": 0.48, "at 3° from c": 1.1, "at 3° from the normal to the bc plane": 9.6}, "hole_density_of_states_mass_mₑ": 2.7, "effective_density_of_valence_states_at_300_K_per_cm3": 1.1e+20, "valence_top_at": "near k = (0.84, 0.22, −0.49)", "distance_to_the_next_valence_band_eV": 0.36}, "structure": {"cell": {"a": 17.391, "b": 4.711, "c": 8.836, "beta": 108.78}, "sites": [["Cs", "4i", 0.1315, 0, 0.5665], ["Pb", "2a", 0, 0, 0], ["Hg", "4i", 0.3363, 0, 0.0245], ["Te", "4i", 0.2005, 0, 0.176], ["Te", "4i", 0.4896, 0, 0.2489]], "relaxed_in": "r²SCAN+rVV10", "starting_structure": "a calculated one from the Alexandria database"}, "ground_state": {"method": "r²SCAN+rVV10", "program": "dft", "energy_above_hull_meV_per_atom": 0, "magnetic_order": "none"}, "run_times": {"this_property": ["r²SCAN+rVV10 single point with band energies, 6 runs (9 atoms, 80 k-points): from 11 s (bands at 50 k-points) to 25 s (bands at 320 k-points) on 16 vCPUs (Intel Xeon), summing to 2.0 min.", "r²SCAN+rVV10 single point with band energies (9 atoms, 80 k-points, bands at 1 k-point): 15 s on 4 vCPUs (AMD EPYC).", "BoltzTraP2, band interpolation and Boltzmann transport (9 atoms, 5 bands, 811 irreducible k-points): 27 s on 4 vCPUs (AMD EPYC).", "Together these used 34 vCPU-minutes."]}}